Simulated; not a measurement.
{"step": "Ta(NH2)(HI)I* → Ta(NH2)I* + HI*", "face": "ε-TaN(10-11)", "about": "Part of a network of reactions for the thermal atomic layer deposition of TaN on itself. The slab was cut from the crystal at rev-vdW-DF2's lattice (a = 5.210, c = 2.913 Å), and is 9.2 Å thick, with its lowest 58% of atoms held and N outermost. In rev-vdW-DF2 it had the lowest surface energy of 12 endings with the film's own formula, of 4 low-index faces that aren't polar, each in its smallest cell. In rev-vdW-DF2's tests of this slab with Cl, CO and an adatom, a finer k-mesh than the energies' moved an energy of adsorption by up to 0.02 eV (0.7%), a wider cell (where the site was the same) by 0.006 eV (0.3%), and more held layers by 0.03 eV (1.1%), where the percentages are of those energies' mean size. Vibrations are taken on a rigid slab, so by the reduced mass the stretch of a bond to one of its N, other than H's, can be a quarter or more too low. The film is taken to be this form of the crystal, though it may grow in another, or be amorphous.", "method": "Plane-wave PAW DFT in our DFT code. rev-vdW-DF2 made the structures and vibrations, from starts that learned potentials proposed, and r²SCAN+rVV10, optB88-vdW and RPBE are single points on those structures. optB88-vdW is close kin to rev-vdW-DF2, so their agreement shows little, and RPBE has no dispersion, so it binds large fragments too weakly. A star marks what is adsorbed. Each fragment is alone in its cell on a clean face, where a film that grows is crowded and rough. Energies are electronic, with no zero-point energy unless they say so. The slab is Ta48N48, with its lowest 56 atoms held, in a cell of 1.12 nm² by 27.5 Å, with a dipole correction. Its k-mesh is 2×2 shifted for structures and 3×3 shifted for energies, which are extrapolated from a Gaussian smearing of 0.2 eV. Each energy had a search for lower electronic states. rev-vdW-DF2's also tested for a magnet, and the other methods have spin only where it found one. Wavenumbers are with the slab held still, so by the reduced mass the stretch of a bond to one of its atoms is too low, by up to about half where that atom is much the lighter. Reactants and products are each at their lowest found, and apart, from runs that aren't among those timed here. Atoms count as bonded within 1.22 times the sum of their covalent radii plus 0.1 Å, and hollows of different stacking aren't told apart.", "search": "The learned potential PET-MAD began 18 scans and 40 guesses with the bonds half made, and refined the lowest, which it also tried at 24 other places. Another learned potential climbed from 32 copies of the lowest tops. DFT tried 2 of the lowest paths, and a lower one may exist. Moves between sites and conformers are taken to be faster than the step. One calculator jumped between all these structures, which is the likely cause of any warning on its trajectory's energy.", "known_errors": ["Against 15 barriers of small molecules on Ru, Rh, Ir and NiAl, derived from measurements (three are those of functionals that match molecular beams, one of them RPBE), the mean absolute error was 0.41 eV (46% of the mean size) in rev-vdW-DF2, 0.50 (55%) in r²SCAN+rVV10, 0.35 (39%) in optB88-vdW and 0.16 (18%) in RPBE. On average rev-vdW-DF2 put the 7 from the gas 0.56 eV (77%) too low, the 5 splittings on the surface 0.29 eV (31%) too low and the 3 recombinations 0.28 eV (22%) too high. In rev-vdW-DF2, 29 differences between them of over 0.2 eV (0.87 on average) were 58% off, and 86% had the right sign. So rev-vdW-DF2 missed our pass mark (0.2 eV and 25%, with differences under 50% off and 85% right in sign). RPBE met it. Trends between faces are barely tested. No measured case had a halogen, a precursor or a large ligand, or was on Mo or a silicide.", "In all 26 whole reactions that were checked against tabulated enthalpies (of metal halides, carbonyls and RuO₄), all four methods put the way from the gaseous precursor to the film too far uphill, by a mean 1.6 to 1.9 eV a molecule (47% to 57% of the mean size). Their spread doesn't show this error, and how it's shared among the steps is unknown.", "A random 162 steps were searched again on PET-MAD alone, about three times as hard and from another seed. In rev-vdW-DF2 its top was over 0.1 eV lower (about 14% of a typical barrier) in 24, and that much higher in 11. Only 10 of the lower ones were converged saddles that lead to the products, and those were at most 0.5 eV lower.", "As a test of the program alone, VASP made r²SCAN+rVV10 single points on the same structures for 1099 steps of smaller fragments without spin. Its barriers differed from our DFT code's by a mean 0.004 eV (0.6% of their mean size), and by at most 0.03."], "outcome": "On the lowest proposed path DFT couldn't converge this step's saddle, so the barrier is only an estimate, which may be too high or too low. The top is no stationary point: DFT relaxed it with its reacting coordinates held where PET-MAD's path was highest, and with springs on any other bond within the adsorbate that was about to part. ", "reaction_energy_eV": {"rev-vdW-DF2": -0.41, "r²SCAN+rVV10": -0.48, "optB88-vdW": -0.41, "RPBE": -0.5, "range": "0.09 eV, 20% of their mean size (0.07 eV without RPBE)", "signs": "agree"}, "in_rev-vdW-DF2": {"apart": {"Ta(NH2)(HI)I*": "Ta to 2 N and 4 Ta; I to 1 Ta; N to 1 Ta", "Ta(NH2)I*": "Ta to 2 N and 4 Ta; N to 1 Ta", "HI*": "I to 2 Ta"}, "at_the_top": {"bonds_to_the_slab_Å": {"Ta1–N(s)": [2.04, 2.07], "Ta1–Ta(s)": [2.77, 3.07, 3.08, 3.35], "I2–Ta(s)": [3.4], "I4–Ta(s)": [2.96], "N5–Ta(s)": [2.22]}, "own_bonds_Å": {"Ta1–I2": 3.43, "I2–H3": 1.73, "Ta1–I4": 2.95, "Ta1–N5": 2.16, "N5–H6": 1.03, "N5–H7": 1.02}, "bader_charge_e": 0.22, "bader_charges_e": {"Ta1": 1.54, "I2": -0.06, "H3": -0.13, "I4": -0.55, "N5": -1.32, "H6": 0.37, "H7": 0.38}, "work_function_eV": {"clean": 4.28, "with_it": 3.87}, "d_band_centre_of_the_bonded_atoms_when_clean_eV": 0.92, "largest_move_of_a_slab_atom_Å": 0.29, "wavenumbers_cm-1": "49i 23 44 51 60 79 99 125 184 193 211 287 352 486 627 673 777 1486 1590 3307 3443", "structure_Å": "Ta1 0.00 0.00 1.00; I2 1.25 2.86 2.42; H3 1.37 3.13 4.12; I4 -2.55 0.99 2.11; N5 2.03 -0.36 1.65; H6 2.48 0.34 2.25; H7 2.25 -1.30 2.01; Ta(s) -1.44 -0.17 -1.36; Ta(s) 0.49 2.40 -0.87; Ta(s) 0.47 -2.76 -0.85; N(s) 0.60 0.34 -0.92; Ta(s) 2.69 -0.25 -0.46; N(s) -1.04 -1.61 0.21; Ta(s) -2.58 2.41 -0.49"}}, "run_times": ["a search for a fragment's poses with the learned potential PET-MAD (103 atoms): 1,001 s on 16 vCPUs (Intel Xeon).", "a search for a step's saddles with the learned potential PET-MAD (103 atoms): 1,342 s on 16 vCPUs (AMD EPYC).", "rev-vdW-DF2 search for a saddle and its ends in our DFT code, with the learned potential PET-MAD choosing the steps, 2 runs (103 atoms): 1,611 to 3,377 s each on 16 vCPUs (AMD EPYC, Intel Xeon).", "rev-vdW-DF2 relaxation of a slab in our DFT code (96 atoms): 72 s on 16 vCPUs (AMD EPYC).", "rev-vdW-DF2 single point on a slab in our DFT code, with a search for lower electronic states, 3 runs (96 to 103 atoms): 88 to 878 s each on 16 vCPUs (AMD EPYC, Intel Xeon).", "r²SCAN+rVV10 single point on a slab in our DFT code, with a search for lower electronic states, 2 runs (96 to 103 atoms): 280 to 803 s each on 16 vCPUs (AMD EPYC).", "optB88-vdW single point on a slab in our DFT code, with a search for lower electronic states, 2 runs (96 to 103 atoms): 127 to 236 s each on 16 vCPUs (Intel Xeon).", "RPBE single point on a slab in our DFT code, with a search for lower electronic states, 2 runs (96 to 103 atoms): 103 to 157 s each on 16 vCPUs (Intel Xeon).", "searches for saddles and their ends with a learned potential, and not DFT (103 atoms): 43 s on one shared H100.", "rev-vdW-DF2 force constants of an adsorbate by finite differences in our DFT code, 2 runs (103 atoms): 598 to 894 s each on 16 vCPUs (AMD EPYC)."]}